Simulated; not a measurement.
{"formula": "FeNbF6", "space_group": "P-1", "property": "band gap and magnetic moments under pressure", "method": {"name": "r²SCAN+U (U = 2.5 eV on Fe), from cells of slightly less and more volume with the shape and atoms relaxed, at 0 K", "program": "dft", "known_error": "In our tests of r²SCAN on nine mostly stiff crystals without moments, the gap's dE/d ln V was on average 1.0 eV from the measured one and its dE/dP 7 meV per GPa, though a soft crystal's error per GPa can be many times that, and those tests say nothing of a magnet's slopes."}, "notes": ["The remaining notes are on the crystal's structure and ground state.", "r²SCAN+U can choose the wrong magnetic order, or give one to a crystal that really has none."], "caution": "Some of these results are doubtful; see the notes after them.", "structure": {"cell": {"a": 5.175, "b": 5.207, "c": 5.78, "alpha": 90.36, "beta": 119.16, "gamma": 118.04}, "sites": [["Fe", "1a", 0, 0, 0], ["Nb", "1g", 0, 0.5, 0.5], ["F", "2i", 0.1159, 0.2617, 0.7498], ["F", "2i", 0.1182, 0.3742, 0.2622], ["F", "2i", 0.5044, 0.1304, 0.2514]], "relaxed_in": "r²SCAN+U (U = 2.5 eV on Fe)", "starting_structure": "a measured one from the Crystallography Open Database"}, "values": {"gap_slope_with_pressure_meV_per_GPa": null, "gap_slope_with_log_volume_eV": null, "least_direct_gap_slope_with_log_volume_eV": -0.21, "log_moment_slope_with_log_volume": 0.01, "hydrostatic_bulk_modulus_GPa": 10.6}, "ground_state": {"method": "r²SCAN+U", "program": "dft", "energy_above_hull_meV_per_atom": 2, "band_gap_eV": 0.66, "magnetic_order": "ferrimagnetic"}, "notes_on_the_results": {"notes": ["With 2% less and more volume (steps of 0.02 in ln V), and the shape and atoms relaxed, in the same magnetic order, the pressure changes by +0.24 and −0.19 GPa, which is a bulk modulus of 10.6 GPa. Each 1% of volume changes a by 0.63%, b by 0.57% and c by 0.09%, and the angles too.", "The r²SCAN+U gap changes by −7 meV when squeezed and by −9 meV when stretched. Those make no single slope, as the bottom of the conduction bands moves to another k-point when stretched. The squeezed side alone gives a dE/d ln V of 0.37 eV and the stretched side −0.43, and neither counts as a result.", "The least direct gap changes by +5 meV when squeezed and by −3 meV when stretched, so its dE/d ln V is −0.21 eV and its dE/dP is 19.3 meV per GPa.", "The integral of the spin density's size, which is 0.61 μB per atom, changes by −0.02% when squeezed and by +0.02% when stretched, so d ln m/d ln V is 0.01. The net moment doesn't change.", "A slope of under 1 eV in the volume is within the method's error, so even its sign is unsure.", "The remaining notes are on the crystal's structure and ground state.", "The crystal has moments on Nb, which has no U, and in our tests on such compounds the gap in r²SCAN+U was typically a third of HSE06's."]}, "run_times": {"this_property": ["r²SCAN+U relaxation in a fixed cell, 11 runs (8 atoms, 7×7×7 k-mesh, spin-polarised): from 40 s (4 steps) to 74 s (7 steps) on 16 vCPUs (AMD EPYC), summing to 9.5 min.", "r²SCAN+U single point with band energies, 3 runs (8 atoms, 7×7×7 k-mesh, spin-polarised): from 19 s (bands at 128 k-points) to 32 s (bands at 129 k-points) on 16 vCPUs (AMD EPYC), summing to 73 s.", "Together these used 2.9 vCPU-hours."]}}